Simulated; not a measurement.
{"material": "Pm-3n Mo₃Ga(100) on Pnnm Ti₂Se(100)", "family": "joints between two conductors", "design": {"substrate": "Ti2Se", "film": "Mo3Ga", "fit": 1}, "method": "One abrupt interface between two stoichiometric slabs in vacuum, at 0 K, with the film strained to the substrate. Indices are on the axes of each space group's standard setting. Each crystal was relaxed beforehand in r²SCAN+rVV10 in VASP. The learned potential PET-MAD ranked its faces and endings, and with D3 chose the arrangement, and but for magnetic metals and some other magnets set the film's thinning and inner displacements and each slab's far face, which DFT holds as they are. r²SCAN+rVV10 in our DFT code (PAW, 480 eV, dipole correction) relaxed up to 6 Å on each side of the interface, and the same atoms of each slab alone, for up to three pairs of endings. The values are those of the pair with the highest work of separation less the cost of its two cuts, which is the potential's less what the bare slabs gain in DFT.", "check_against_measurements": {"summary": "The works were compared with published values for 30 pairs. The 6 pairs of solid elements, whose values rest on estimated surface energies, were 0.27 J/m² off (root mean square), but the 24 of a metal on a carbide, nitride or boride, mostly measured as liquid drops and then raised by 28% (the median by which the solid metals' calculated surface energies exceed their liquids' measured surface tensions), were 1.3 J/m² too high on average, and their differences hardly beat predicting none (1.15 against 1.26 J/m²). The work functions of 41 faces, nearly all of elements, were 0.31 eV off, and 0.11 eV too low on average. Works between other compounds, and the distance, are unchecked. About a fifth of the library was added after this comparison: most of its magnets, ordered alloys and semimetals, every crystal of over 24 atoms, and those with Pr, Nd or a noble gas.", "properties": {"work of separation": {"bar": "missed, with an error in a change of 1.18 J/m², against a bar of 0.45 and 1.44 for predicting no change", "least_change_taken_as_resolved": "1.45 J/m²"}, "contact potential": {"bar": "missed, with an error in a change of 0.41 eV, against a bar of 0.30 and 0.82 for predicting no change", "least_change_taken_as_resolved": "0.45 eV"}}}, "warnings": ["Only those faces of Ti₂Se that have small cells were tried, so it may have one of lower energy.", "Nothing tests how far the two crystals would react in time, or whether this interface could be grown. Other faces, endings or oxygen contents can give very different values."], "substrate": {"formula": "Ti2Se", "space_group": "Pnnm", "lattice_lengths_A": [11.706, 14.487, 3.431], "face": "(100)", "cells_in_the_ending": 1, "outer_planes_before_relaxing": "TiSe, Ti at 0.5 Å, Ti₂ at 1.0 Å, TiSe at 1.3 Å", "on_the_relaxed_bare_face": "each element's outermost atom lies at a depth of 0.0 Å for Se and 0.3 Å for Ti", "bare_work_function_eV": 3.84}, "film": {"formula": "Mo3Ga", "space_group": "Pm-3n", "lattice_lengths_A": [4.935, 4.935, 4.935], "face": "(100)", "cells_in_the_ending": 1, "outer_planes_before_relaxing": "Mo, Mo₂Ga at 1.2 Å, Mo at 2.5 Å", "on_the_relaxed_bare_face": "each element's outermost atom lies at a depth of 0.0 Å for Mo and 1.0 Å for Ga", "note": "The lattice lengths are the unstrained crystal's, and the bare levels the strained film's.", "bare_work_function_eV": 3.96}, "fit": "4 cells of Mo₃Ga(100) on 2 of Ti₂Se(100), with [011] along [001], in 99.4 Å² and 152 atoms; the film is strained by +3.8% and −1.7% in the plane and −0.3% along its normal", "values": {"work_of_separation_J_per_m2": 3.4, "shortest_distance_across_A": 2.38, "contact_potential_eV": 0.12}, "standard_errors": {"work_of_separation_J_per_m2": 0.06, "contact_potential_eV": 0.36, "shortest_distance_across_A": 0.04}, "definitions": {"work_of_separation_J_per_m2": "The energy to part the interface into two relaxed slabs, with the film still strained.", "shortest_distance_across_A": "The shortest distance between an atom of the substrate and one of the film.", "contact_potential_eV": "The film's work function less the substrate's, on the bare faces that join.", "standard_errors": "Rough allowances for tied endings, a field in a slab, charge in r²SCAN's bands or a semimetal's gap on the k-mesh. They aren't statistical, and leave out the method's own error."}, "search": ["the learned potential PET-MAD, with D3's dispersion, relaxed 48 placings of 6 pairs of endings, and has a work of separation of 3.65 J/m² for this one", "Ti₂Se ends, before relaxing and in one cell of its face, in TiSe, Ti at 0.5 Å, Ti₂ at 1.0 Å, TiSe at 1.3 Å", "Mo₃Ga ends, before relaxing and in one cell of its face, in Mo, Mo₂Ga at 1.2 Å, Mo at 2.5 Å"], "other_endings": ["in the same DFT with Mo₃Ga ending in Mo₂Ga, Mo at 1.2 Å, Mo₂Ga at 2.5 Å, which ranks 0.11 J/m² behind: contact potential +0.85 eV and work of separation 3.28 J/m², with a bare work function of 4.69 eV for Mo₃Ga and Ga–Se nearest across (its joined cell's furthest atom, of Ti, moved 0.81 Å)", "in the same DFT with Ti₂Se ending in Se, TiSe at 0.8 Å, Ti at 1.3 Å, Ti₂ at 1.8 Å (the cut goes through a plane of Se₂, and leaves it partly filled, with Se) and Mo₃Ga ending in Mo₂Ga, Mo at 1.2 Å, Mo₂Ga at 2.5 Å, which ranks 0.89 J/m² behind: contact potential +0.61 eV and work of separation 2.47 J/m², with a bare work function of 4.08 eV for Ti₂Se, a bare work function of 4.69 eV for Mo₃Ga and Ga–Se nearest across (its joined cell's furthest atom, of Ti, moved 1.42 Å; less sure, for a rearranged joined cell)", "another pair of endings ties with the first, in this ranking or in the potential's alone, so its values could have come first"], "bonding": "shortest distance across 2.38 Å (Mo–Ti, the film's atom first); contacts within 1.17 times their covalent radii and 0.7 Å of both atoms' shortest: Mo–Ti 26.2 per nm² at 2.38–3.41 Å, Mo–Se 5.0 per nm² at 2.44–2.71 Å, Ga–Ti 4.0 per nm² at 2.62–3.17 Å, Ga–Se 1.0 per nm² at 2.76 Å", "structure": {"cell_A": [[6.862, 0.0, 0.0], [0.0, 14.487, 0.0], [0.0, 0.0, 36.0]], "symbols": "Se Se Ti Se Ti Ti Ti Ti Se Ti Ti Se Ti Ti Ti Ti Se Ti Se Se Ti Se Ti Ti Ti Ti Se Ti Ti Se Ti Ti Ti Ti Se Ti Se Se Ti Se Ti Ti Ti Ti Se Ti Ti Se Ti Ti Ti Ti Se Ti Se Se Ti Se Ti Ti Ti Ti Se Ti Ti Se Ti Ti Ti Ti Se Ti Mo Mo Ga Mo Mo Mo Ga Mo Mo Mo Ga Mo Mo Mo Ga Mo Mo Mo Ga Mo Mo Mo Ga Mo Mo Mo Ga Mo Mo Mo Ga Mo Mo Mo Ga Mo Mo Mo Ga Mo Mo Mo Ga Mo Mo Mo Ga Mo Mo Mo Ga Mo Mo Mo Ga Mo Mo Mo Ga Mo Mo Mo Ga Mo Mo Mo Ga Mo Mo Mo Ga Mo Mo Mo Ga Mo Mo Mo Ga Mo", "substrate_atoms": 72, "positions_from_the_learned_potential_A": [[1.72, 8.29, 6.52], [6.86, 1.25, 6.85], [6.86, 9.91, 7.47], [1.71, 4.91, 7.18], [6.86, 6.78, 7.86], [0.0, 13.41, 8.22], [6.86, 3.46, 8.46], [1.72, 1.07, 8.61], [1.72, 11.49, 8.49], [1.72, 8.74, 9.16], [1.71, 5.6, 9.79], [1.71, 2.98, 10.29], [1.71, 13.32, 10.43], [6.86, 10.99, 10.47], [6.86, 1.05, 10.85], [6.86, 7.52, 11.14], [1.71, 9.43, 11.63], [6.86, 4.27, 11.69], [0.01, 13.2, 12.24], [1.71, 6.03, 12.49], [1.71, 11.49, 13.07], [0.0, 2.19, 13.06], [1.73, 0.28, 13.43], [1.66, 8.38, 14.06], [1.75, 3.82, 14.16], [0.01, 6.16, 14.42], [6.77, 10.2, 14.65], [0.03, 12.93, 14.79], [0.08, 1.52, 15.44], [0.06, 4.07, 16.01], [6.76, 8.29, 16.92], [1.7, 11.0, 16.22], [1.61, 6.04, 16.98], [1.66, 14.23, 16.77], [6.73, 12.49, 17.29], [1.97, 2.56, 17.27], [5.15, 8.29, 6.52], [3.43, 1.25, 6.85], [3.43, 9.91, 7.47], [5.14, 4.91, 7.18], [3.43, 6.78, 7.86], [3.43, 13.41, 8.22], [3.43, 3.46, 8.46], [5.15, 1.07, 8.61], [5.15, 11.49, 8.49], [5.15, 8.74, 9.16], [5.14, 5.6, 9.79], [5.14, 2.98, 10.29], [5.15, 13.32, 10.43], [3.43, 10.99, 10.47], [3.43, 1.05, 10.85], [3.43, 7.52, 11.14], [5.15, 9.43, 11.63], [3.43, 4.27, 11.69], [3.43, 13.2, 12.24], [5.15, 6.02, 12.5], [5.15, 11.5, 13.05], [3.46, 2.19, 13.07], [5.15, 0.25, 13.46], [5.11, 8.31, 14.1], [5.16, 3.82, 14.17], [3.41, 6.16, 14.37], [3.47, 10.21, 14.59], [3.43, 12.9, 14.78], [3.44, 1.48, 15.47], [3.44, 4.22, 16.05], [2.89, 8.47, 16.6], [4.97, 10.45, 17.02], [5.27, 5.87, 16.77], [5.24, 14.28, 16.51], [3.5, 12.5, 17.31], [5.03, 2.7, 17.29], [3.11, 2.83, 29.14], [4.85, 4.62, 29.14], [5.7, 1.91, 29.48], [3.98, 0.11, 28.29], [4.84, 2.81, 26.96], [6.55, 1.02, 26.96], [2.26, 1.92, 26.86], [3.98, 0.11, 25.76], [3.12, 2.83, 24.51], [4.84, 4.62, 24.51], [5.69, 1.91, 24.51], [3.98, 0.08, 23.29], [4.83, 2.84, 22.09], [6.53, 1.0, 22.09], [2.25, 1.9, 22.12], [3.99, 0.11, 20.87], [3.13, 2.86, 19.76], [4.85, 4.62, 19.67], [5.68, 1.87, 19.66], [3.71, 0.43, 18.39], [3.11, 10.07, 29.14], [4.85, 11.86, 29.14], [5.7, 9.16, 29.48], [3.98, 7.35, 28.29], [4.84, 10.05, 26.96], [6.55, 8.26, 26.96], [2.26, 9.16, 26.86], [3.98, 7.35, 25.76], [3.12, 10.07, 24.51], [4.84, 11.87, 24.51], [5.69, 9.16, 24.51], [3.98, 7.35, 23.28], [4.86, 10.06, 22.01], [6.56, 8.24, 22.03], [2.28, 9.15, 22.01], [4.02, 7.34, 20.82], [3.17, 9.98, 19.54], [4.86, 11.82, 19.65], [5.74, 9.13, 19.49], [4.05, 7.41, 18.39], [6.54, 6.45, 29.14], [1.42, 8.24, 29.14], [2.27, 5.54, 29.48], [0.55, 3.73, 28.29], [1.41, 6.43, 26.96], [3.12, 4.64, 26.96], [5.69, 5.54, 26.86], [0.55, 3.73, 25.76], [6.55, 6.45, 24.51], [1.41, 8.25, 24.51], [2.26, 5.54, 24.51], [0.54, 3.74, 23.33], [1.42, 6.45, 22.04], [3.12, 4.66, 22.09], [5.71, 5.56, 22.06], [0.55, 3.73, 20.91], [6.58, 6.44, 19.52], [1.47, 8.12, 19.5], [2.29, 5.49, 19.57], [0.27, 3.86, 18.52], [6.54, 13.7, 29.14], [1.42, 1.0, 29.14], [2.27, 12.78, 29.48], [0.55, 10.97, 28.29], [1.41, 13.68, 26.96], [3.12, 11.89, 26.96], [5.69, 12.78, 26.86], [0.55, 10.97, 25.76], [6.55, 13.69, 24.51], [1.41, 1.0, 24.51], [2.26, 12.78, 24.51], [0.56, 10.96, 23.29], [1.4, 13.7, 22.1], [3.14, 11.85, 22.09], [5.71, 12.78, 22.06], [0.54, 10.92, 20.87], [6.55, 13.71, 19.61], [1.4, 1.04, 19.69], [2.23, 12.79, 19.73], [0.79, 10.54, 18.46]], "relaxed_positions_A": [[1.72, 8.29, 6.52], [6.86, 1.25, 6.85], [6.86, 9.91, 7.47], [1.71, 4.91, 7.18], [6.86, 6.78, 7.86], [0.0, 13.41, 8.22], [6.86, 3.46, 8.46], [1.72, 1.07, 8.61], [1.72, 11.49, 8.49], [1.72, 8.74, 9.16], [1.71, 5.6, 9.79], [1.71, 2.98, 10.29], [1.71, 13.32, 10.43], [6.86, 10.99, 10.47], [6.86, 1.05, 10.85], [6.86, 7.52, 11.14], [1.71, 9.43, 11.63], [6.86, 4.27, 11.69], [0.01, 13.18, 12.26], [1.71, 6.02, 12.49], [1.72, 11.48, 13.11], [0.0, 2.18, 13.07], [1.72, 0.3, 13.47], [1.67, 8.35, 14.1], [1.74, 3.82, 14.17], [0.0, 6.15, 14.41], [6.81, 10.18, 14.71], [0.05, 12.9, 14.82], [0.07, 1.55, 15.5], [0.06, 4.09, 16.04], [6.76, 8.31, 16.95], [1.76, 11.0, 16.34], [1.57, 6.05, 17.02], [1.68, 14.25, 16.79], [6.77, 12.54, 17.35], [1.96, 2.59, 17.32], [5.15, 8.29, 6.52], [3.43, 1.25, 6.85], [3.43, 9.91, 7.47], [5.14, 4.91, 7.18], [3.43, 6.78, 7.86], [3.43, 13.41, 8.22], [3.43, 3.46, 8.46], [5.15, 1.07, 8.61], [5.15, 11.49, 8.49], [5.15, 8.74, 9.16], [5.14, 5.6, 9.79], [5.14, 2.98, 10.29], [5.15, 13.32, 10.43], [3.43, 10.99, 10.47], [3.43, 1.05, 10.85], [3.43, 7.52, 11.14], [5.15, 9.43, 11.63], [3.43, 4.27, 11.69], [3.43, 13.17, 12.26], [5.15, 6.02, 12.49], [5.16, 11.47, 13.11], [3.45, 2.19, 13.09], [5.16, 0.27, 13.5], [5.12, 8.31, 14.1], [5.17, 3.82, 14.19], [3.42, 6.17, 14.38], [3.47, 10.19, 14.62], [3.44, 12.9, 14.82], [3.45, 1.48, 15.52], [3.43, 4.23, 16.07], [2.92, 8.49, 16.71], [5.03, 10.59, 16.8], [5.26, 5.88, 16.81], [5.23, 14.25, 16.5], [3.54, 12.54, 17.38], [5.01, 2.74, 17.35], [3.08, 2.8, 29.21], [4.82, 4.59, 29.21], [5.67, 1.89, 29.55], [3.95, 0.08, 28.36], [4.81, 2.78, 27.03], [6.52, 0.99, 27.03], [2.23, 1.89, 26.93], [3.95, 0.08, 25.83], [3.09, 2.8, 24.58], [4.81, 4.6, 24.58], [5.66, 1.89, 24.58], [3.94, 0.07, 23.34], [4.8, 2.82, 22.15], [6.5, 0.98, 22.15], [2.22, 1.89, 22.18], [3.95, 0.09, 20.91], [3.11, 2.83, 19.82], [4.81, 4.58, 19.69], [5.69, 1.85, 19.71], [3.72, 0.45, 18.45], [3.08, 10.05, 29.21], [4.82, 11.84, 29.21], [5.67, 9.13, 29.55], [3.95, 7.32, 28.36], [4.81, 10.03, 27.03], [6.52, 8.24, 27.03], [2.23, 9.14, 26.93], [3.95, 7.32, 25.83], [3.09, 10.04, 24.58], [4.81, 11.84, 24.58], [5.66, 9.13, 24.58], [3.95, 7.33, 23.34], [4.82, 10.03, 22.09], [6.51, 8.22, 22.1], [2.24, 9.13, 22.07], [3.97, 7.33, 20.89], [3.08, 10.0, 19.53], [4.78, 11.83, 19.69], [5.65, 9.11, 19.53], [4.03, 7.33, 18.46], [6.51, 6.43, 29.21], [1.39, 8.22, 29.21], [2.24, 5.51, 29.55], [0.52, 3.7, 28.36], [1.38, 6.41, 27.03], [3.09, 4.62, 27.03], [5.66, 5.51, 26.93], [0.52, 3.7, 25.83], [6.52, 6.42, 24.58], [1.38, 8.22, 24.58], [2.23, 5.51, 24.58], [0.5, 3.72, 23.38], [1.38, 6.44, 22.11], [3.08, 4.63, 22.16], [5.66, 5.54, 22.11], [0.51, 3.73, 20.98], [6.54, 6.43, 19.54], [1.42, 8.13, 19.53], [2.26, 5.47, 19.62], [0.27, 3.88, 18.58], [6.51, 13.67, 29.21], [1.39, 0.97, 29.21], [2.24, 12.75, 29.55], [0.52, 10.94, 28.36], [1.38, 13.65, 27.03], [3.09, 11.86, 27.03], [5.66, 12.76, 26.93], [0.52, 10.94, 25.83], [6.52, 13.67, 24.58], [1.38, 0.98, 24.58], [2.23, 12.75, 24.58], [0.53, 10.94, 23.34], [1.37, 13.67, 22.16], [3.09, 11.83, 22.12], [5.66, 12.75, 22.13], [0.49, 10.92, 20.92], [6.54, 13.68, 19.69], [1.38, 0.98, 19.74], [2.19, 12.76, 19.78], [0.66, 10.54, 18.53]], "largest_force_eV_per_A": 0.063}, "run_times": ["structure search with the learned potential PET-MAD and D3 (152 atoms): 703 s on 16 vCPUs (AMD EPYC).", "r²SCAN+rVV10 relaxation of a slab in our DFT code, 7 runs (72 to 152 atoms): 138 to 715 s each on 16 vCPUs (AMD EPYC).", "r²SCAN+rVV10 single point of a slab in our DFT code, 7 runs (72 to 152 atoms): 81 to 365 s each on 16 vCPUs (AMD EPYC, Intel Xeon)."]}